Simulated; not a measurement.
{"formula": "B6O", "space_group": "R-3m", "property": "surface energy and band edges", "of": {"face": "(1 0 -1 1)", "termination": "O, with 2 B at 0.21 Å beneath it as cut"}, "method": {"name": "r²SCAN on a slab, with HSE06 for the band edges that are marked so", "program": "dft", "known_error": "In our tests on ten faces, ionisation energies were on average 0.4 eV off in HSE06 and 0.8 in r²SCAN, and up to 1.1 and 1.7 too low (MgO), and seven faces' affinities 0.3 and 0.4 eV off on average, and up to 0.9 and 1.2; the surface energy is untested."}, "notes": ["The band edges given are the crystal's own.", "Broken B–B and B–O bonds may be left dangling, and a face that rebonds can have a far lower energy and other band edges.", "The surface stress is rough: in our test on one face of a metal, it went from 0.8 to 1.9 N/m with the mesh and the thickness.", "The cut breaks 8.5 B–O (1.49 Å) and 4.3 B–B (1.69 Å) bonds per nm², for the two new faces together.", "The slab is bare and stoichiometric. A learned potential (PET-OMat) chose its cut and starting positions, from which r²SCAN relaxed it, with its middle held. A reconstruction may have been missed.", "The remaining notes are on the crystal's structure and ground state.", "The gap in r²SCAN is typically 20 to 30% too narrow, by our tests."], "caution": "Some of these results are doubtful; see the notes after them.", "structure": {"cell": {"a": 5.372, "c": 12.28}, "sites": [["B", "18h", 0.1105, 0.8895, 0.3875], ["B", "18h", 0.1581, 0.8419, 0.1404], ["O", "6c", 0, 0, 0.1218]], "relaxed_in": "r²SCAN", "starting_structure": "a measured one from the Crystallography Open Database", "slab": {"atoms": 70, "thickness_A": 21.8, "surface_cell": {"a": 5.14, "b": 5.14, "gamma": 116.9}}}, "values": {"surface_energy_J_per_m2": 2.87, "ionisation_energy_eV": 6.32, "electron_affinity_eV": 4.19, "ionisation_energy_hse06_eV": 6.65, "electron_affinity_hse06_eV": 3.84, "work_function_eV": 5.4, "gap_at_face_eV": 0.0, "tensile_surface_stress_averaged_over_directions_N_per_m": -1.5, "outer_atoms_move_out_from_slab_middle_A": {"O": -0.01}}, "ground_state": {"method": "r²SCAN", "program": "dft", "energy_above_hull_meV_per_atom": 0, "magnetic_order": "none"}, "notes_on_the_results": {"notes": ["The face has states of its own at the Fermi level. Moments or a larger reconstruction could open a gap and lower the energy.", "HSE06 was run on a mesh that is coarse for a slab with no gap, so its band edges are less sure."]}, "run_times": {"this_property": ["The learned potential PET-OMat, first guess at the structure, which DFT may not use (14 atoms): 8 s on 4 vCPUs (Intel Xeon).", "The learned potential PET-OMat, screening and relaxations of candidate slabs, 3 runs (at most 128 atoms): from 2.0 min (1 face) to 5.5 min (12 faces) on 16 vCPUs, summing to 9.9 min.", "r²SCAN relaxation in a fixed cell, 7 runs (cell with vacuum): from 11 s (42 atoms, 16 k-points, 6 steps) to 38 s (70 atoms, 64 k-points, 4 steps) on 16 vCPUs (AMD EPYC), summing to 2.1 min.", "r²SCAN single point, 8 runs: from 13 s (70 atoms, 16 k-points, cell with vacuum) to 38 s (70 atoms, 121 k-points, cell with vacuum) on 16 vCPUs (AMD EPYC), summing to 2.9 min.", "r²SCAN single point, 7 runs: from 7 s (14 atoms, 96 k-points) to 30 s (42 atoms, 16 k-points, cell with vacuum) on 4 vCPUs (AMD EPYC), summing to 2.0 min.", "HSE06 single point with band energies (14 atoms, 108 k-points, bands at 2 k-points): 12 s on 16 vCPUs (AMD EPYC).", "r²SCAN single point with band energies, 2 runs (14 atoms, bands at 1 k-point): 5 s (4×4×4 k-mesh) and 6 s (108 k-points) on 4 vCPUs (AMD EPYC).", "r²SCAN single point with band energies, 2 runs (70 atoms, 16 k-points, cell with vacuum): 34 s (bands at 24 k-points) and 40 s (bands at 28 k-points) on 16 vCPUs (AMD EPYC).", "HSE06 single point, 3 runs (42 atoms, cell with vacuum): from 79 s (9 k-points) to 3.0 min (16 k-points) on 16 vCPUs (AMD EPYC), summing to 6.8 min.", "Together these used 6.3 vCPU-hours.", "These runs were for 3 cuts of its faces together."]}}